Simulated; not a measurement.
{"formula": "Hg2CdSe2S", "space_group": "Cmc2_1", "property": "effective masses", "method": {"name": "HSE06 with spin–orbit coupling and without phonons, as the bare bands' conductivity masses, averaged over each edge's carriers at 300 K", "program": "dft"}, "caution": "Some of these results are doubtful; see the notes after them.", "values": {"electron_mass_mₑ": 0.066, "electron_mass_in_the_lightest_direction_mₑ": 0.065, "electron_mass_in_the_heaviest_direction_mₑ": 0.067, "electron_density_of_states_mass_mₑ": 0.06, "effective_density_of_conduction_states_at_300_K_per_cm3": 3.7e+17, "hole_mass_mₑ": 0.94, "hole_mass_in_the_lightest_direction_mₑ": 0.8, "hole_mass_in_the_heaviest_direction_mₑ": 1.2, "hole_density_of_states_mass_mₑ": 0.78, "effective_density_of_valence_states_at_300_K_per_cm3": 1.7e+19}, "structure": {"cell": {"a": 12.823, "b": 7.397, "c": 6.99}, "sites": [["Hg", "8b", 0.1622, 0.1732, 0], ["Cd", "4a", 0, 0.3433, 0.4815], ["Se", "8b", 0.1637, 0.1685, 0.618], ["S", "4a", 0, 0.3398, 0.1191]], "relaxed_in": "r²SCAN+rVV10", "starting_structure": "a calculated one from the Alexandria database"}, "ground_state": {"method": "r²SCAN+rVV10", "program": "dft", "energy_above_hull_meV_per_atom": 39, "magnetic_order": "none"}, "notes_on_the_results": {"notes": ["Electrons at 300 K, from the DFT code's levels in HSE06, with spin–orbit coupling. The sums are on a k-mesh of 97,152 points, calculated only where there are carriers. HSE06's levels were found at 60 distinct points, and give a gap of 0.54 eV. The electrons lie in one valley at Γ.", "Over all their valleys, the conductivity mass is 0.065 mₑ along a, 0.066 along c and 0.067 along b, with a harmonic mean of 0.066. The density-of-states mass is 0.060 mₑ, and so the complexity factor is 0.9, which is that mass over the conductivity mass's harmonic mean in all three directions, both unrounded, to the power 3/2. Among the calculated states within 0.1 eV of the edge, the next band lies at least 1.60 eV higher at the same wavevector.", "By our limits, HSE06 was made self-consistent on a thinned k-mesh here. In our tests such a mesh left light masses up to 7% off where the direct gap was under 0.8 eV.", "The least direct gap is only 0.54 eV. Light masses often go nearly as that gap, and then share HSE06's error in it. Their mean at 300 K can be well above the mass at the edge itself.", "Holes at 300 K, from the DFT code's levels in HSE06, with spin–orbit coupling. The sums are on a k-mesh of 15,360 points, calculated only where there are carriers. HSE06's levels were found at 331 distinct points, and give a gap of 0.54 eV. The holes lie in one valley at Γ.", "Over all their valleys, the conductivity mass is 0.80 mₑ along a, 0.89 along b and 1.22 along c, with a harmonic mean of 0.94. The density-of-states mass is 0.78 mₑ, and so the complexity factor is 0.8, which is that mass over the conductivity mass's harmonic mean in all three directions, both unrounded, to the power 3/2. Among the calculated states within 0.1 eV of the edge, the next band lies at least 0.03 eV lower at the same wavevector.", "The remaining notes are on the crystal's structure and ground state.", "In r²SCAN+rVV10, a gap as narrow as this crystal's is often half the real one, or less."], "on_the_method": {"known_error": "We have no test on so narrow a gap, and in our tests on 15 crystals without moments and with gaps over 1 eV, HSE06's electron masses were typically 10% from the measured ones, while holes' are less sure."}}, "run_times": {"this_property": ["HSE06 single point (12 atoms, 60 k-points): 30 s on 16 vCPUs (AMD EPYC).", "HSE06 single point with band energies (12 atoms, 60 k-points, bands at 5 k-points): 99 s on 16 vCPUs (AMD EPYC).", "r²SCAN single point with band energies, 2 runs (12 atoms, 3×3×3 k-mesh, bands at 39 k-points): 43 to 45 s each on 4 vCPUs (AMD EPYC).", "r²SCAN+SOC single point with band energies, 4 runs (12 atoms, 3×3×3 k-mesh): from 21 s (bands at 1 k-point) to 59 s (bands at 39 k-points) on 32 vCPUs (AMD EPYC), summing to 3.0 min.", "HSE06+SOC single point with band energies, 61 runs (12 atoms, 3×3×3 k-mesh): from 6.0 min (bands at 2 k-points) to 15 min (bands at 8 k-points) on 16 vCPUs (AMD EPYC), summing to 10 h.", "Together these used 162 vCPU-hours."]}}